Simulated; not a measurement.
{"formula": "Cs2Cd2AsP", "space_group": "P4mm", "property": "electric field gradients and quadrupole couplings", "method": {"name": "r²SCAN+rVV10", "program": "dft", "known_error": "In our tests on 74 crystals, 83 quadrupole couplings of various elements lay typically 10% from the measured ones, and within 25% four times in five, though small ones can be far off."}, "notes": ["The gradients are for atoms at rest. Vzz is the tensor's principal value of largest size. A coupling is the size of eQVzz/h, for the isotope's tabulated quadrupole moment Q (Stone, IAEA, INDC(NDS)-0833, 2021). A site's number counts its element's sites in the structure's order."], "caution": "The crystal's structure or ground state is in some doubt; see the notes after the results.", "values": {"sites": {"Cs1": {"Vzz_1e21_V_per_m2": 0.31, "asymmetry": 0.0, "isotope": "133Cs", "quadrupole_coupling_size_MHz": 0.026, "highest_NQR_line_MHz": 0.006}, "Cs2": {"Vzz_1e21_V_per_m2": -0.146, "asymmetry": 0.0, "isotope": "133Cs", "quadrupole_coupling_size_MHz": 0.012, "highest_NQR_line_MHz": 0.003}, "Cd": {"Vzz_1e21_V_per_m2": -0.86, "asymmetry": 0.63}, "As": {"Vzz_1e21_V_per_m2": 1.37, "asymmetry": 0.0, "Vzz_axis": "along c", "isotope": "75As", "quadrupole_coupling_size_MHz": 10.3, "highest_NQR_line_MHz": 5.16}, "P": {"Vzz_1e21_V_per_m2": -0.58, "asymmetry": 0.0}}}, "structure": {"cell": {"a": 4.581, "c": 8.558}, "sites": [["Cs", "1a", 0, 0, 0], ["Cs", "1b", 0.5, 0.5, 0.2891], ["Cd", "2c", 0.5, 0, 0.6503], ["As", "1a", 0, 0, 0.4641], ["P", "1b", 0.5, 0.5, 0.8257]], "relaxed_in": "r²SCAN+rVV10", "starting_structure": "a calculated one from the Open Quantum Materials Database"}, "ground_state": {"method": "r²SCAN+rVV10", "program": "dft", "energy_above_hull_meV_per_atom": 2, "magnetic_order": "none"}, "notes_on_the_results": {"notes": ["By Löwdin's projections, As's p orbital along the axis of Vzz holds 1.45 electrons, and the two across it 1.43 each on average. These counts move charge from anions to cations, so they compare only between sites with like neighbours, and to about 0.03 electron. In our tests an imbalance of under 0.2 electron followed the gradient poorly.", "The remaining notes are on the crystal's structure and ground state.", "The crystal's strongest bonds, judged by their lengths, formed layers before its relaxation, and now form a three-dimensional network.", "At its size, the gap in r²SCAN+rVV10 is typically 20 to 40% too narrow, by our tests, and can be under half the real one."]}, "run_times": {"this_property": ["r²SCAN+rVV10 single point with electric field gradients (6 atoms, 192 k-points): 16 s on 4 vCPUs (Intel Xeon).", "r²SCAN+rVV10 single point (6 atoms, 192 k-points): 21 s on 4 vCPUs (Intel Xeon).", "Together these used 2.5 vCPU-minutes."]}}